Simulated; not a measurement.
{"formula": "SnS2", "space_group": "R-3m", "property": "Bader charges", "method": {"name": "r²SCAN+rVV10, with Bader's analysis of the density", "program": "our DFT code", "known_error": "In our tests on over 100 crystals, our DFT code's and VASP's mean charges of an element differed by 0.01 e in the median, and by about 0.3 e at most, in perchlorates, where our DFT code's match a calculation with all the electrons."}, "notes": ["A Bader charge is not an oxidation state: in a salt it's usually smaller, and in an alloy it also counts how the atoms share the space.", "Our own script averages the atoms' charges, and gives any maximum of the density on a bond between two like atoms of a non-metal or metalloid to those atoms.", "The values leave out spin–orbit coupling.", "The remaining notes are on the crystal's structure and ground state.", "The gap in r²SCAN+rVV10 is typically 20 to 30% too narrow, by our tests."], "structure": {"cell": {"a": 3.661, "c": 53.7}, "sites": [["Sn", "3a", 0, 0, 0], ["Sn", "6c", 0, 0, 0.4445], ["S", "6c", 0, 0, 0.1385], ["S", "6c", 0, 0, 0.2494], ["S", "6c", 0, 0, 0.3606]], "relaxed_in": "r²SCAN+rVV10", "starting_structure": "a calculated one from the Materials Cloud three-dimensional crystals database, as copied in the data set Massive Atomic Diversity"}, "values": {"mean_charges_e": {"Sn": 1.69, "S": -0.84}, "mean_basin_volumes_Å3": {"Sn": 14.4, "S": 27.4}}, "ground_state": {"method": "r²SCAN+rVV10", "program": "our DFT code", "energy_above_hull_meV_per_atom": 0, "magnetic_order": "none"}, "run_times": {"this_property": ["Our DFT code, r²SCAN+rVV10 single point with Bader charges (9 atoms, 200 k-points): 10 s on 4 vCPUs (AMD EPYC)."]}}